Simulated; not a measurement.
{"series": "XPS lines: one dangling bond's passivants (at H102, a dangling bond on Si, backed by one Ge, one O and one Si) in a stack of HfO₂/SiO₂ on Si₀.₇₅Ge₀.₂₅(001), by the passivant", "what_changes": "the passivant. The atom with the hole differs too, as each member says", "about": "These values are gathered from the members' own records, and the series may have further members that aren't given here. A pair of members is compared in the methods that have both. The methods disagree on it if two put it in opposite orders, each by more than any stated margin, and it's otherwise too close to tell if one is within that margin. Signs are counted likewise. A percentage is null where the mean size is within the margin. Agreement between methods doesn't show that they're right.", "quantities": [{"quantity": "the change that the defect makes in an atom's O 1s binding energy, in eV, with the defect in charge 0", "methods_and_checks": ["XPS binding energies by ΔSCF in VASP 6.6.1, with plane waves to 420 eV and PAW potentials, in the screened hybrid HSE06, the meta-GGA r²SCAN and the GGA PBEsol, each self-consistent. A binding energy is the total energy with one core electron taken from one atom, less the ground state's, with the atoms held. The valence electrons relax about the hole. The hole is spherical and has no spin, and the other core electrons are frozen, so there are no multiplets, spin–orbit splittings, satellites or widths. The structures were relaxed beforehand in our DFT code's HSE06. The runs have the one k-point (¼, ¼, ¼). The electron leaves the cell, and the hole's periodic images are removed by this study's own solution of Komsa and Pasquarello's model, with the layers' calculated optical permittivities. That leaves a lone hole at its nearest interface, with the thick layer on each side going on for ever, and with any layer of under 8.5 Å between them as it is. No layer has free carriers. The defect has the lowest form that a search found near its site, from starts that were built by rule or proposed by learned potentials. It's named as it was built, and its bonds show what it became. Only a few of the added and near atoms have a hole. Most near ones were picked for a bond to an added atom or for the largest change of their potential in our DFT code, so they aren't typical. Each charge has the spin that a search for lower electronic states found in our DFT code, and keeps it with the hole. Of the charges that stayed at the defect, those given are up to three that HSE06 has lowest as the Fermi level crosses the gap of Si₀.₇₅Ge₀.₂₅, with the one at its top, and the neutral one of a bare O vacancy. None under −4 was tried, and those over +4 only for some impurities and added protons. The defect's own images are removed by that model too, with static permittivities, and its cell is lined up with the clean stack at the far atoms. Each binding energy is calculated as a difference from the same line in a gas, and put on an absolute scale by the measured O 1s at 539.9 eV in H₂O (as given in Huang, J. Chem. Theory Comput., 20, 7990, 2024). A shift uses no measured value. The valence edge of Si₀.₇₅Ge₀.₂₅ is its bulk's, at the layer's middle in the clean stack, in each functional's own bands, and a crystal's includes spin–orbit coupling. Its distance from this cell's last filled level is our DFT code's, with r²SCAN's for PBEsol. A measurement from the Fermi level is higher by that level's height over the edge. Against measurements, this study's HSE06 values (r²SCAN's at metals) were off on average by 0.32 eV (28.4%) in 55 shifts of atoms at interfaces or defects (with the right sign in 50 of the 51 of 0.3 eV or more), 0.33 eV (12.1%) in 16 shifts between layers (with the right sign in 16 of the 16 of 0.3 eV or more) and 0.42 eV (42% of a typical shift of 1 eV) in 38 lines counted from another element's or from a metal's Fermi level. Our marks are 25% with nine right signs in ten for each of the first two groups, and 0.5 eV for the third. By those, the first misses. Without GeO₂'s values, whose miss led us to change Ge's PAW file, the first group was 0.29 eV (26.6%) off, and the first misses. 49 more measured values have no calculated one. A measured peak's assignment to a bonding is itself often inferred, and some were measured on another shell, as Ga's and Ge's 3d. Of the shifts in the first two groups, O's 12 were 0.50 eV (32.1%) off. As a test of the frozen core, HSE06's shifts between gas molecules were set against all-electron ΔSCF in PySCF: O 1s was, on average over 15 shifts, 0.02 eV (1%) off. Each value is one atom's, in one small model, and atoms of one bonding differ by a few tenths of an eV in a glass. The core is frozen but for the hole."], "members": [{"member": "a dangling bond on Si, backed by one Ge, one O and one Si, with Al in place of the Si (built at H102 and Si91), 0.7 Å into the Si₀.₇₅Ge₀.₂₅ from interface 1: O97, bonded to the added Al, with bonds to one Al and one Si", "HSE06": -0.65, "r²SCAN": -0.65, "PBEsol": -0.63}, {"member": "a dangling bond on Si, backed by one Ge, one O and one Si, with Br (built at H102), 0.2 Å into the Si₀.₇₅Ge₀.₂₅ from interface 1: O97, 2.4 Å from the defect's centre, with bonds to two Si", "HSE06": 0.17, "r²SCAN": 0.16, "PBEsol": 0.14}, {"member": "a dangling bond on Si, backed by one Ge, one O and one Si, with CH₃ (built at H102), 0.2 Å into the amorphous SiO₂ from interface 1: O205, 3.4 Å from the defect's centre, with bonds to two Si", "HSE06": 0.0, "r²SCAN": 0.0, "PBEsol": 0.01}, {"member": "a dangling bond on Si, backed by one Ge, one O and one Si, with F (built at H102), 0.2 Å into the Si₀.₇₅Ge₀.₂₅ from interface 1: O97, 2.1 Å from the defect's centre, with bonds to two Si", "HSE06": 0.18, "r²SCAN": 0.17, "PBEsol": 0.16}, {"member": "a dangling bond on Si, backed by one Ge, one O and one Si, with NH₂ (built at H102), 0.3 Å into the amorphous SiO₂ from interface 1: O205, 3.3 Å from the defect's centre, with bonds to two Si", "HSE06": 0.1, "r²SCAN": 0.09, "PBEsol": 0.11}, {"member": "a dangling bond on Si, backed by one Ge, one O and one Si, with OH (built at H102), 0.2 Å into the amorphous SiO₂ from interface 1: O272, 2.7 Å from the defect's centre, with bonds to two Si", "HSE06": 0.21, "r²SCAN": 0.21, "PBEsol": 0.2}, {"member": "a dangling bond on Si, backed by one Ge, one O and one Si, with P in place of the Si (built at H102 and Si91), 0.5 Å into the Si₀.₇₅Ge₀.₂₅ from interface 1: O97, bonded to the added P, with bonds to one P and one Si", "HSE06": 0.09, "r²SCAN": 0.1, "PBEsol": 0.1}, {"member": "a dangling bond on Si, backed by one Ge, one O and one Si, with Sb in place of the Si (built at H102 and Si91), 0.3 Å into the Si₀.₇₅Ge₀.₂₅ from interface 1: O97, bonded to the added Sb, with bonds to one Sb and one Si", "HSE06": -0.94, "r²SCAN": -0.94, "PBEsol": -0.88}], "agreement": {"margin": 0.1, "all methods": {"on_each_member's_sign": {"agree": 5, "disagree": 0, "too_close_to_tell": 3}, "on_each_pair's_order": {"agree": 16, "disagree": 0, "too_close_to_tell": 12}}, "r²SCAN against HSE06": {"on_each_member's_sign": {"agree": 5, "disagree": 0, "too_close_to_tell": 3}, "on_each_pair's_order": {"agree": 18, "disagree": 0, "too_close_to_tell": 10}, "mean_difference": -0.0025, "mean_absolute_difference_as_percent_of_the_mean_size": 1.7, "mean_absolute_difference_in_changes_between_members_as_percent_of_their_mean_size": 1.7}, "PBEsol against HSE06": {"on_each_member's_sign": {"agree": 5, "disagree": 0, "too_close_to_tell": 3}, "on_each_pair's_order": {"agree": 16, "disagree": 0, "too_close_to_tell": 12}, "mean_difference": 0.00625, "mean_absolute_difference_as_percent_of_the_mean_size": 7.3, "mean_absolute_difference_in_changes_between_members_as_percent_of_their_mean_size": 7.0}}}, {"quantity": "the change that the defect makes in an atom's Si 2p binding energy, in eV, with the defect in charge 0", "methods_and_checks": ["XPS binding energies by ΔSCF in VASP 6.6.1, with plane waves to 420 eV and PAW potentials, in the screened hybrid HSE06, the meta-GGA r²SCAN and the GGA PBEsol, each self-consistent. A binding energy is the total energy with one core electron taken from one atom, less the ground state's, with the atoms held. The valence electrons relax about the hole. The hole is spherical and has no spin, and the other core electrons are frozen, so there are no multiplets, spin–orbit splittings, satellites or widths. The structures were relaxed beforehand in our DFT code's HSE06. The runs have the one k-point (¼, ¼, ¼). The electron leaves the cell, and the hole's periodic images are removed by this study's own solution of Komsa and Pasquarello's model, with the layers' calculated optical permittivities. That leaves a lone hole at its nearest interface, with the thick layer on each side going on for ever, and with any layer of under 8.5 Å between them as it is. No layer has free carriers. The defect has the lowest form that a search found near its site, from starts that were built by rule or proposed by learned potentials. It's named as it was built, and its bonds show what it became. Only a few of the added and near atoms have a hole. Most near ones were picked for a bond to an added atom or for the largest change of their potential in our DFT code, so they aren't typical. Each charge has the spin that a search for lower electronic states found in our DFT code, and keeps it with the hole. Of the charges that stayed at the defect, those given are up to three that HSE06 has lowest as the Fermi level crosses the gap of Si₀.₇₅Ge₀.₂₅, with the one at its top, and the neutral one of a bare O vacancy. None under −4 was tried, and those over +4 only for some impurities and added protons. The defect's own images are removed by that model too, with static permittivities, and its cell is lined up with the clean stack at the far atoms. Each binding energy is calculated as a difference from the same line in a gas, and put on an absolute scale by the measured Si 2p at 107.3 eV in SiH₄ (as given in Ozaki, arXiv:1607.05544, 2016). A shift uses no measured value. The valence edge of Si₀.₇₅Ge₀.₂₅ is its bulk's, at the layer's middle in the clean stack, in each functional's own bands, and a crystal's includes spin–orbit coupling. Its distance from this cell's last filled level is our DFT code's, with r²SCAN's for PBEsol. A measurement from the Fermi level is higher by that level's height over the edge. Against measurements, this study's HSE06 values (r²SCAN's at metals) were off on average by 0.32 eV (28.4%) in 55 shifts of atoms at interfaces or defects (with the right sign in 50 of the 51 of 0.3 eV or more), 0.33 eV (12.1%) in 16 shifts between layers (with the right sign in 16 of the 16 of 0.3 eV or more) and 0.42 eV (42% of a typical shift of 1 eV) in 38 lines counted from another element's or from a metal's Fermi level. Our marks are 25% with nine right signs in ten for each of the first two groups, and 0.5 eV for the third. By those, the first misses. Without GeO₂'s values, whose miss led us to change Ge's PAW file, the first group was 0.29 eV (26.6%) off, and the first misses. 49 more measured values have no calculated one. A measured peak's assignment to a bonding is itself often inferred, and some were measured on another shell, as Ga's and Ge's 3d. Of the shifts in the first two groups, Si's 36 were 0.20 eV (10.8%) off. As a test of the frozen core, HSE06's shifts between gas molecules were set against all-electron ΔSCF in PySCF: Si 2p was, on average over 5 shifts, 0.26 eV (12%) too large. Each value is one atom's, in one small model, and atoms of one bonding differ by a few tenths of an eV in a glass. The core is frozen but for the hole."], "members": [{"member": "a dangling bond on Si, backed by one Ge, one O and one Si, with Al in place of the Si (built at H102 and Si91), 0.7 Å into the Si₀.₇₅Ge₀.₂₅ from interface 1: Si88, bonded to the added Al, with bonds to two Si, one Al and one Ge", "HSE06": -0.27, "r²SCAN": -0.28, "PBEsol": -0.25}, {"member": "a dangling bond on Si, backed by one Ge, one O and one Si, with Br (built at H102), 0.2 Å into the Si₀.₇₅Ge₀.₂₅ from interface 1: Si91, bonded to the added Br, with bonds to one Br, one Ge, one O and one Si", "HSE06": 0.64, "r²SCAN": 0.6, "PBEsol": 0.56}, {"member": "a dangling bond on Si, backed by one Ge, one O and one Si, with CH₃ (built at H102), 0.2 Å into the amorphous SiO₂ from interface 1: Si91, bonded to the added C, with bonds to one C, one Ge, one O and one Si", "HSE06": -0.06, "r²SCAN": -0.06, "PBEsol": -0.04}, {"member": "a dangling bond on Si, backed by one Ge, one O and one Si, with F (built at H102), 0.2 Å into the Si₀.₇₅Ge₀.₂₅ from interface 1: Si91, bonded to the added F, with bonds to one F, one Ge, one O and one Si", "HSE06": 0.94, "r²SCAN": 0.92, "PBEsol": 0.85}, {"member": "a dangling bond on Si, backed by one Ge, one O and one Si, with NH₂ (built at H102), 0.3 Å into the amorphous SiO₂ from interface 1: Si91, bonded to the added N, with bonds to one Ge, one N, one O and one Si", "HSE06": 0.15, "r²SCAN": 0.15, "PBEsol": 0.13}, {"member": "a dangling bond on Si, backed by one Ge, one O and one Si, with OH (built at H102), 0.2 Å into the amorphous SiO₂ from interface 1: Si91, bonded to the added O, with bonds to two O, one Ge and one Si", "HSE06": 0.5, "r²SCAN": 0.5, "PBEsol": 0.46}, {"member": "a dangling bond on Si, backed by one Ge, one O and one Si, with P in place of the Si (built at H102 and Si91), 0.5 Å into the Si₀.₇₅Ge₀.₂₅ from interface 1: Si88, bonded to the added P, with bonds to two Si, one Ge and one P", "HSE06": 0.26, "r²SCAN": 0.26, "PBEsol": 0.23}, {"member": "a dangling bond on Si, backed by one Ge, one O and one Si, with Sb in place of the Si (built at H102 and Si91), 0.3 Å into the Si₀.₇₅Ge₀.₂₅ from interface 1: Si88, bonded to the added Sb, with bonds to two Si, one Ge and one Sb", "HSE06": 0.05, "r²SCAN": 0.04, "PBEsol": 0.05}], "agreement": {"margin": 0.1, "all methods": {"on_each_member's_sign": {"agree": 6, "disagree": 0, "too_close_to_tell": 2}, "on_each_pair's_order": {"agree": 24, "disagree": 0, "too_close_to_tell": 4}}, "r²SCAN against HSE06": {"on_each_member's_sign": {"agree": 6, "disagree": 0, "too_close_to_tell": 2}, "on_each_pair's_order": {"agree": 25, "disagree": 0, "too_close_to_tell": 3}, "mean_difference": -0.01, "mean_absolute_difference_as_percent_of_the_mean_size": 2.8, "mean_absolute_difference_in_changes_between_members_as_percent_of_their_mean_size": 3.1}, "PBEsol against HSE06": {"on_each_member's_sign": {"agree": 6, "disagree": 0, "too_close_to_tell": 2}, "on_each_pair's_order": {"agree": 24, "disagree": 0, "too_close_to_tell": 4}, "mean_difference": -0.0275, "mean_absolute_difference_as_percent_of_the_mean_size": 10.5, "mean_absolute_difference_in_changes_between_members_as_percent_of_their_mean_size": 10.4}}}, {"quantity": "the change that the defect makes in an atom's O 1s binding energy, in eV, with the defect in charge +1", "methods_and_checks": ["XPS binding energies by ΔSCF in VASP 6.6.1, with plane waves to 420 eV and PAW potentials, in the screened hybrid HSE06, the meta-GGA r²SCAN and the GGA PBEsol, each self-consistent. A binding energy is the total energy with one core electron taken from one atom, less the ground state's, with the atoms held. The valence electrons relax about the hole. The hole is spherical and has no spin, and the other core electrons are frozen, so there are no multiplets, spin–orbit splittings, satellites or widths. The structures were relaxed beforehand in our DFT code's HSE06. The runs have the one k-point (¼, ¼, ¼). The electron leaves the cell, and the hole's periodic images are removed by this study's own solution of Komsa and Pasquarello's model, with the layers' calculated optical permittivities. That leaves a lone hole at its nearest interface, with the thick layer on each side going on for ever, and with any layer of under 8.5 Å between them as it is. No layer has free carriers. The defect has the lowest form that a search found near its site, from starts that were built by rule or proposed by learned potentials. It's named as it was built, and its bonds show what it became. Only a few of the added and near atoms have a hole. Most near ones were picked for a bond to an added atom or for the largest change of their potential in our DFT code, so they aren't typical. Each charge has the spin that a search for lower electronic states found in our DFT code, and keeps it with the hole. Of the charges that stayed at the defect, those given are up to three that HSE06 has lowest as the Fermi level crosses the gap of Si₀.₇₅Ge₀.₂₅, with the one at its top, and the neutral one of a bare O vacancy. None under −4 was tried, and those over +4 only for some impurities and added protons. The defect's own images are removed by that model too, with static permittivities, and its cell is lined up with the clean stack at the far atoms. Each binding energy is calculated as a difference from the same line in a gas, and put on an absolute scale by the measured O 1s at 539.9 eV in H₂O (as given in Huang, J. Chem. Theory Comput., 20, 7990, 2024). A shift uses no measured value. The valence edge of Si₀.₇₅Ge₀.₂₅ is its bulk's, at the layer's middle in the clean stack, in each functional's own bands, and a crystal's includes spin–orbit coupling. Its distance from this cell's last filled level is our DFT code's, with r²SCAN's for PBEsol. A measurement from the Fermi level is higher by that level's height over the edge. Against measurements, this study's HSE06 values (r²SCAN's at metals) were off on average by 0.32 eV (28.4%) in 55 shifts of atoms at interfaces or defects (with the right sign in 50 of the 51 of 0.3 eV or more), 0.33 eV (12.1%) in 16 shifts between layers (with the right sign in 16 of the 16 of 0.3 eV or more) and 0.42 eV (42% of a typical shift of 1 eV) in 38 lines counted from another element's or from a metal's Fermi level. Our marks are 25% with nine right signs in ten for each of the first two groups, and 0.5 eV for the third. By those, the first misses. Without GeO₂'s values, whose miss led us to change Ge's PAW file, the first group was 0.29 eV (26.6%) off, and the first misses. 49 more measured values have no calculated one. A measured peak's assignment to a bonding is itself often inferred, and some were measured on another shell, as Ga's and Ge's 3d. Of the shifts in the first two groups, O's 12 were 0.50 eV (32.1%) off. As a test of the frozen core, HSE06's shifts between gas molecules were set against all-electron ΔSCF in PySCF: O 1s was, on average over 15 shifts, 0.02 eV (1%) off. Each value is one atom's, in one small model, and atoms of one bonding differ by a few tenths of an eV in a glass. The core is frozen but for the hole."], "members": [{"member": "a dangling bond on Si, backed by one Ge, one O and one Si, with O (built at H102), 0.2 Å into the Si₀.₇₅Ge₀.₂₅ from interface 1: O129, 2.3 Å from the defect's centre, with bonds to three Si", "note": "With the defect in charge +1, the defect has rebonded, and left the site at which it was built.", "HSE06": 1.9, "r²SCAN": 1.84, "PBEsol": 1.66}, {"member": "a dangling bond on Si, backed by one Ge, one O and one Si, with S (built at H102), at interface 1: O129, 2.3 Å from the defect's centre, with bonds to three Si", "note": "With the defect in charge +1, the defect has rebonded, and left the site at which it was built.", "HSE06": 1.82, "r²SCAN": 1.75, "PBEsol": 1.59}], "agreement": {"margin": 0.1, "all methods": {"on_each_member's_sign": {"agree": 2, "disagree": 0}, "on_each_pair's_order": {"agree": 0, "disagree": 0, "too_close_to_tell": 1}}, "r²SCAN against HSE06": {"on_each_member's_sign": {"agree": 2, "disagree": 0}, "on_each_pair's_order": {"agree": 0, "disagree": 0, "too_close_to_tell": 1}, "mean_difference": -0.065, "mean_absolute_difference_as_percent_of_the_mean_size": 3.5, "mean_absolute_difference_in_changes_between_members_as_percent_of_their_mean_size": null}, "PBEsol against HSE06": {"on_each_member's_sign": {"agree": 2, "disagree": 0}, "on_each_pair's_order": {"agree": 0, "disagree": 0, "too_close_to_tell": 1}, "mean_difference": -0.235, "mean_absolute_difference_as_percent_of_the_mean_size": 12.6, "mean_absolute_difference_in_changes_between_members_as_percent_of_their_mean_size": null}}}, {"quantity": "the change that the defect makes in an atom's Si 2p binding energy, in eV, with the defect in charge +1", "methods_and_checks": ["XPS binding energies by ΔSCF in VASP 6.6.1, with plane waves to 420 eV and PAW potentials, in the screened hybrid HSE06, the meta-GGA r²SCAN and the GGA PBEsol, each self-consistent. A binding energy is the total energy with one core electron taken from one atom, less the ground state's, with the atoms held. The valence electrons relax about the hole. The hole is spherical and has no spin, and the other core electrons are frozen, so there are no multiplets, spin–orbit splittings, satellites or widths. The structures were relaxed beforehand in our DFT code's HSE06. The runs have the one k-point (¼, ¼, ¼). The electron leaves the cell, and the hole's periodic images are removed by this study's own solution of Komsa and Pasquarello's model, with the layers' calculated optical permittivities. That leaves a lone hole at its nearest interface, with the thick layer on each side going on for ever, and with any layer of under 8.5 Å between them as it is. No layer has free carriers. The defect has the lowest form that a search found near its site, from starts that were built by rule or proposed by learned potentials. It's named as it was built, and its bonds show what it became. Only a few of the added and near atoms have a hole. Most near ones were picked for a bond to an added atom or for the largest change of their potential in our DFT code, so they aren't typical. Each charge has the spin that a search for lower electronic states found in our DFT code, and keeps it with the hole. Of the charges that stayed at the defect, those given are up to three that HSE06 has lowest as the Fermi level crosses the gap of Si₀.₇₅Ge₀.₂₅, with the one at its top, and the neutral one of a bare O vacancy. None under −4 was tried, and those over +4 only for some impurities and added protons. The defect's own images are removed by that model too, with static permittivities, and its cell is lined up with the clean stack at the far atoms. Each binding energy is calculated as a difference from the same line in a gas, and put on an absolute scale by the measured Si 2p at 107.3 eV in SiH₄ (as given in Ozaki, arXiv:1607.05544, 2016). A shift uses no measured value. The valence edge of Si₀.₇₅Ge₀.₂₅ is its bulk's, at the layer's middle in the clean stack, in each functional's own bands, and a crystal's includes spin–orbit coupling. Its distance from this cell's last filled level is our DFT code's, with r²SCAN's for PBEsol. A measurement from the Fermi level is higher by that level's height over the edge. Against measurements, this study's HSE06 values (r²SCAN's at metals) were off on average by 0.32 eV (28.4%) in 55 shifts of atoms at interfaces or defects (with the right sign in 50 of the 51 of 0.3 eV or more), 0.33 eV (12.1%) in 16 shifts between layers (with the right sign in 16 of the 16 of 0.3 eV or more) and 0.42 eV (42% of a typical shift of 1 eV) in 38 lines counted from another element's or from a metal's Fermi level. Our marks are 25% with nine right signs in ten for each of the first two groups, and 0.5 eV for the third. By those, the first misses. Without GeO₂'s values, whose miss led us to change Ge's PAW file, the first group was 0.29 eV (26.6%) off, and the first misses. 49 more measured values have no calculated one. A measured peak's assignment to a bonding is itself often inferred, and some were measured on another shell, as Ga's and Ge's 3d. Of the shifts in the first two groups, Si's 36 were 0.20 eV (10.8%) off. As a test of the frozen core, HSE06's shifts between gas molecules were set against all-electron ΔSCF in PySCF: Si 2p was, on average over 5 shifts, 0.26 eV (12%) too large. Each value is one atom's, in one small model, and atoms of one bonding differ by a few tenths of an eV in a glass. The core is frozen but for the hole."], "members": [{"member": "a dangling bond on Si, backed by one Ge, one O and one Si, with O (built at H102), 0.2 Å into the Si₀.₇₅Ge₀.₂₅ from interface 1: Si91, bonded to the added O, with bonds to three O and one Si", "note": "With the defect in charge +1, the defect has rebonded, and left the site at which it was built.", "HSE06": 2.2, "r²SCAN": 2.07, "PBEsol": 1.84}, {"member": "a dangling bond on Si, backed by one Ge, one O and one Si, with S (built at H102), at interface 1: Si91, bonded to the added S, with bonds to two O, one S and one Si", "note": "With the defect in charge +1, the defect has rebonded, and left the site at which it was built.", "HSE06": 2.06, "r²SCAN": 1.87, "PBEsol": 1.67}], "agreement": {"margin": 0.1, "all methods": {"on_each_member's_sign": {"agree": 2, "disagree": 0}, "on_each_pair's_order": {"agree": 1, "disagree": 0}}, "r²SCAN against HSE06": {"on_each_member's_sign": {"agree": 2, "disagree": 0}, "on_each_pair's_order": {"agree": 1, "disagree": 0}, "mean_difference": -0.16, "mean_absolute_difference_as_percent_of_the_mean_size": 7.5, "mean_absolute_difference_in_changes_between_members_as_percent_of_their_mean_size": 42.9}, "PBEsol against HSE06": {"on_each_member's_sign": {"agree": 2, "disagree": 0}, "on_each_pair's_order": {"agree": 1, "disagree": 0}, "mean_difference": -0.375, "mean_absolute_difference_as_percent_of_the_mean_size": 17.6, "mean_absolute_difference_in_changes_between_members_as_percent_of_their_mean_size": 21.4}}}, {"quantity": "the change that the defect makes in an atom's O 1s binding energy, in eV, with the defect in charge −1", "methods_and_checks": ["XPS binding energies by ΔSCF in VASP 6.6.1, with plane waves to 420 eV and PAW potentials, in the screened hybrid HSE06, the meta-GGA r²SCAN and the GGA PBEsol, each self-consistent. A binding energy is the total energy with one core electron taken from one atom, less the ground state's, with the atoms held. The valence electrons relax about the hole. The hole is spherical and has no spin, and the other core electrons are frozen, so there are no multiplets, spin–orbit splittings, satellites or widths. The structures were relaxed beforehand in our DFT code's HSE06. The runs have the one k-point (¼, ¼, ¼). The electron leaves the cell, and the hole's periodic images are removed by this study's own solution of Komsa and Pasquarello's model, with the layers' calculated optical permittivities. That leaves a lone hole at its nearest interface, with the thick layer on each side going on for ever, and with any layer of under 8.5 Å between them as it is. No layer has free carriers. The defect has the lowest form that a search found near its site, from starts that were built by rule or proposed by learned potentials. It's named as it was built, and its bonds show what it became. Only a few of the added and near atoms have a hole. Most near ones were picked for a bond to an added atom or for the largest change of their potential in our DFT code, so they aren't typical. Each charge has the spin that a search for lower electronic states found in our DFT code, and keeps it with the hole. Of the charges that stayed at the defect, those given are up to three that HSE06 has lowest as the Fermi level crosses the gap of Si₀.₇₅Ge₀.₂₅, with the one at its top, and the neutral one of a bare O vacancy. None under −4 was tried, and those over +4 only for some impurities and added protons. The defect's own images are removed by that model too, with static permittivities, and its cell is lined up with the clean stack at the far atoms. Each binding energy is calculated as a difference from the same line in a gas, and put on an absolute scale by the measured O 1s at 539.9 eV in H₂O (as given in Huang, J. Chem. Theory Comput., 20, 7990, 2024). A shift uses no measured value. The valence edge of Si₀.₇₅Ge₀.₂₅ is its bulk's, at the layer's middle in the clean stack, in each functional's own bands, and a crystal's includes spin–orbit coupling. Its distance from this cell's last filled level is our DFT code's, with r²SCAN's for PBEsol. A measurement from the Fermi level is higher by that level's height over the edge. Against measurements, this study's HSE06 values (r²SCAN's at metals) were off on average by 0.32 eV (28.4%) in 55 shifts of atoms at interfaces or defects (with the right sign in 50 of the 51 of 0.3 eV or more), 0.33 eV (12.1%) in 16 shifts between layers (with the right sign in 16 of the 16 of 0.3 eV or more) and 0.42 eV (42% of a typical shift of 1 eV) in 38 lines counted from another element's or from a metal's Fermi level. Our marks are 25% with nine right signs in ten for each of the first two groups, and 0.5 eV for the third. By those, the first misses. Without GeO₂'s values, whose miss led us to change Ge's PAW file, the first group was 0.29 eV (26.6%) off, and the first misses. 49 more measured values have no calculated one. A measured peak's assignment to a bonding is itself often inferred, and some were measured on another shell, as Ga's and Ge's 3d. Of the shifts in the first two groups, O's 12 were 0.50 eV (32.1%) off. As a test of the frozen core, HSE06's shifts between gas molecules were set against all-electron ΔSCF in PySCF: O 1s was, on average over 15 shifts, 0.02 eV (1%) off. Each value is one atom's, in one small model, and atoms of one bonding differ by a few tenths of an eV in a glass. The core is frozen but for the hole."], "members": [{"member": "a dangling bond on Si, backed by one Ge, one O and one Si, with O (built at H102), 0.3 Å into the amorphous SiO₂ from interface 1: O129, 2.7 Å from the defect's centre, with bonds to two Si", "HSE06": -1.8, "r²SCAN": -1.77, "PBEsol": -1.69}, {"member": "a dangling bond on Si, backed by one Ge, one O and one Si, with S (built at H102), 0.2 Å into the Si₀.₇₅Ge₀.₂₅ from interface 1: O129, 3.0 Å from the defect's centre, with bonds to two Si", "HSE06": -0.49, "r²SCAN": -0.46, "PBEsol": -0.44}], "agreement": {"margin": 0.1, "all methods": {"on_each_member's_sign": {"agree": 2, "disagree": 0}, "on_each_pair's_order": {"agree": 1, "disagree": 0}}, "r²SCAN against HSE06": {"on_each_member's_sign": {"agree": 2, "disagree": 0}, "on_each_pair's_order": {"agree": 1, "disagree": 0}, "mean_difference": 0.03, "mean_absolute_difference_as_percent_of_the_mean_size": 2.6, "mean_absolute_difference_in_changes_between_members_as_percent_of_their_mean_size": 0.0}, "PBEsol against HSE06": {"on_each_member's_sign": {"agree": 2, "disagree": 0}, "on_each_pair's_order": {"agree": 1, "disagree": 0}, "mean_difference": 0.08, "mean_absolute_difference_as_percent_of_the_mean_size": 7.0, "mean_absolute_difference_in_changes_between_members_as_percent_of_their_mean_size": 4.6}}}, {"quantity": "the change that the defect makes in an atom's Si 2p binding energy, in eV, with the defect in charge −1", "methods_and_checks": ["XPS binding energies by ΔSCF in VASP 6.6.1, with plane waves to 420 eV and PAW potentials, in the screened hybrid HSE06, the meta-GGA r²SCAN and the GGA PBEsol, each self-consistent. A binding energy is the total energy with one core electron taken from one atom, less the ground state's, with the atoms held. The valence electrons relax about the hole. The hole is spherical and has no spin, and the other core electrons are frozen, so there are no multiplets, spin–orbit splittings, satellites or widths. The structures were relaxed beforehand in our DFT code's HSE06. The runs have the one k-point (¼, ¼, ¼). The electron leaves the cell, and the hole's periodic images are removed by this study's own solution of Komsa and Pasquarello's model, with the layers' calculated optical permittivities. That leaves a lone hole at its nearest interface, with the thick layer on each side going on for ever, and with any layer of under 8.5 Å between them as it is. No layer has free carriers. The defect has the lowest form that a search found near its site, from starts that were built by rule or proposed by learned potentials. It's named as it was built, and its bonds show what it became. Only a few of the added and near atoms have a hole. Most near ones were picked for a bond to an added atom or for the largest change of their potential in our DFT code, so they aren't typical. Each charge has the spin that a search for lower electronic states found in our DFT code, and keeps it with the hole. Of the charges that stayed at the defect, those given are up to three that HSE06 has lowest as the Fermi level crosses the gap of Si₀.₇₅Ge₀.₂₅, with the one at its top, and the neutral one of a bare O vacancy. None under −4 was tried, and those over +4 only for some impurities and added protons. The defect's own images are removed by that model too, with static permittivities, and its cell is lined up with the clean stack at the far atoms. Each binding energy is calculated as a difference from the same line in a gas, and put on an absolute scale by the measured Si 2p at 107.3 eV in SiH₄ (as given in Ozaki, arXiv:1607.05544, 2016). A shift uses no measured value. The valence edge of Si₀.₇₅Ge₀.₂₅ is its bulk's, at the layer's middle in the clean stack, in each functional's own bands, and a crystal's includes spin–orbit coupling. Its distance from this cell's last filled level is our DFT code's, with r²SCAN's for PBEsol. A measurement from the Fermi level is higher by that level's height over the edge. Against measurements, this study's HSE06 values (r²SCAN's at metals) were off on average by 0.32 eV (28.4%) in 55 shifts of atoms at interfaces or defects (with the right sign in 50 of the 51 of 0.3 eV or more), 0.33 eV (12.1%) in 16 shifts between layers (with the right sign in 16 of the 16 of 0.3 eV or more) and 0.42 eV (42% of a typical shift of 1 eV) in 38 lines counted from another element's or from a metal's Fermi level. Our marks are 25% with nine right signs in ten for each of the first two groups, and 0.5 eV for the third. By those, the first misses. Without GeO₂'s values, whose miss led us to change Ge's PAW file, the first group was 0.29 eV (26.6%) off, and the first misses. 49 more measured values have no calculated one. A measured peak's assignment to a bonding is itself often inferred, and some were measured on another shell, as Ga's and Ge's 3d. Of the shifts in the first two groups, Si's 36 were 0.20 eV (10.8%) off. As a test of the frozen core, HSE06's shifts between gas molecules were set against all-electron ΔSCF in PySCF: Si 2p was, on average over 5 shifts, 0.26 eV (12%) too large. Each value is one atom's, in one small model, and atoms of one bonding differ by a few tenths of an eV in a glass. The core is frozen but for the hole."], "members": [{"member": "a dangling bond on Si, backed by one Ge, one O and one Si, with O (built at H102), 0.3 Å into the amorphous SiO₂ from interface 1: Si91, bonded to the added O, with bonds to two O, one Ge and one Si", "HSE06": 0.14, "r²SCAN": 0.15, "PBEsol": 0.13}, {"member": "a dangling bond on Si, backed by one Ge, one O and one Si, with S (built at H102), 0.2 Å into the Si₀.₇₅Ge₀.₂₅ from interface 1: Si91, bonded to the added S, with bonds to one Ge, one O, one S and one Si", "HSE06": -0.68, "r²SCAN": -0.67, "PBEsol": -0.61}], "agreement": {"margin": 0.1, "all methods": {"on_each_member's_sign": {"agree": 2, "disagree": 0}, "on_each_pair's_order": {"agree": 1, "disagree": 0}}, "r²SCAN against HSE06": {"on_each_member's_sign": {"agree": 2, "disagree": 0}, "on_each_pair's_order": {"agree": 1, "disagree": 0}, "mean_difference": 0.01, "mean_absolute_difference_as_percent_of_the_mean_size": 2.4, "mean_absolute_difference_in_changes_between_members_as_percent_of_their_mean_size": 0.0}, "PBEsol against HSE06": {"on_each_member's_sign": {"agree": 2, "disagree": 0}, "on_each_pair's_order": {"agree": 1, "disagree": 0}, "mean_difference": 0.03, "mean_absolute_difference_as_percent_of_the_mean_size": 9.8, "mean_absolute_difference_in_changes_between_members_as_percent_of_their_mean_size": 9.8}}}]}